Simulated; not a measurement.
{"series": "A metal's adatom takes a ligand from the terrace and desorbs (the metal and its face: Ir on Ir(111); the element that it takes: F; its other ligands, which are O atoms: 0; the atoms of that element on the cell's terrace: 4)", "what_changes": "the atoms of that element that it already has", "about": "These values are gathered from the members' own records, and the series may have further members that aren't given here. A pair of members is compared in the methods that have both. The methods disagree on it if two put it in opposite orders, each by more than any stated margin, and it's otherwise too close to tell if one is within that margin. Signs are counted likewise. A percentage is null where the mean size is within the margin. Agreement between methods doesn't show that they're right.", "quantities": [{"quantity": "the barrier to the ligand's uptake, from the lowest earlier minimum, in eV", "methods_and_checks": ["Plane-wave PAW DFT on slabs in the DFT code, with no zero-point terms. A learned potential proposed the structures, r²SCAN+rVV10 converged them, and any other method is a single point on those. This sort of step hasn't been checked against measurements. In a related check of 14 measured bonds of H, O, Cl and I atoms to metals, r²SCAN+rVV10 overbound by a mean 12% (28% in the four with a halogen), where RPBE erred by 5%. RPBE has no dispersion term, so can put a state that dispersion binds, as it does a large adsorbed molecule, far too high. The methods' agreement is therefore also counted without it. Each member's path starts from just one arrangement. So a difference of several tenths of an eV, or as much as a barrier itself, may only reflect the side from which the ligand comes, or a missed path."], "members": [{"member": "1", "note": "Its own record lists a doubt. The barrier counts from before a move of 4.7 Å to the path's start, whose own saddle wasn't located. Its path ends 0.16 eV above the lowest adsorbed product found. ", "r²SCAN+rVV10": 0.73, "rev-vdW-DF2": 0.71, "RPBE": 0.67}, {"member": "2", "note": "Its own record lists a doubt. Its saddle is very loose, or another motion's. It counts from a form of the surface 0.19 eV below the prepared one. The barrier's saddle is that of the approach across the terrace, with the new bond's atoms still 3.0 Å apart. The barrier counts from before a move of 2.6 Å to the path's start, whose own saddle wasn't located. Its path ends 0.17 eV above the lowest adsorbed product found. ", "r²SCAN+rVV10": 0.34, "rev-vdW-DF2": 0.16}, {"member": "3", "note": "Its own record lists a doubt. It counts from a form of the surface 0.20 eV below the prepared one.", "r²SCAN+rVV10": 0.87, "rev-vdW-DF2": 0.89, "RPBE": 0.9}, {"member": "4", "note": "Its own record lists a doubt. It counts from a form of the surface 0.14 eV below the prepared one. Its path ends 0.21 eV above the lowest adsorbed product found. ", "rev-vdW-DF2": 0.82, "RPBE": 0.65}, {"member": "5", "note": "No path was found. It counts from a form of the surface 0.25 eV below the prepared one. In its adsorbed product the adatom has lifted clear of the terrace, so that product isn't like one in which it stays."}]}, {"quantity": "the reaction energy of the ligand's uptake, to the lowest adsorbed product found, in eV", "methods_and_checks": ["Plane-wave PAW DFT on slabs in the DFT code, with no zero-point terms. A learned potential proposed the structures, r²SCAN+rVV10 converged them, and any other method is a single point on those. This sort of step hasn't been checked against measurements. In a related check of 14 measured bonds of H, O, Cl and I atoms to metals, r²SCAN+rVV10 overbound by a mean 12% (28% in the four with a halogen), where RPBE erred by 5%. RPBE has no dispersion term, so can put a state that dispersion binds, as it does a large adsorbed molecule, far too high. The methods' agreement is therefore also counted without it."], "members": [{"member": "1", "note": "Its own record lists a doubt. r²SCAN+rVV10 chose that product, and in RPBE the path's end is lower.", "r²SCAN+rVV10": 0.55}, {"member": "2", "note": "Its own record lists a doubt. It counts from a form of the surface 0.19 eV below the prepared one.", "r²SCAN+rVV10": -0.58, "rev-vdW-DF2": -0.57, "RPBE": -0.7}, {"member": "3", "note": "Its own record lists a doubt. It counts from a form of the surface 0.20 eV below the prepared one.", "r²SCAN+rVV10": 0.58, "rev-vdW-DF2": 0.6, "RPBE": 0.65}, {"member": "4", "note": "Its own record lists a doubt. It counts from a form of the surface 0.14 eV below the prepared one.", "r²SCAN+rVV10": 0.21, "RPBE": 0.18}, {"member": "5", "note": "Its own record lists a doubt. It counts from a form of the surface 0.25 eV below the prepared one. In its adsorbed product the adatom has lifted clear of the terrace, so that product isn't like one in which it stays.", "r²SCAN+rVV10": 0.65, "rev-vdW-DF2": 0.53, "RPBE": -0.04}]}, {"quantity": "the desorption energy of the lowest adsorbed product found, in eV", "methods_and_checks": ["Plane-wave PAW DFT on slabs in the DFT code, with no zero-point terms. A learned potential proposed the structures, r²SCAN+rVV10 converged them, and any other method is a single point on those. This sort of step hasn't been checked against measurements. In a related check of 14 measured bonds of H, O, Cl and I atoms to metals, r²SCAN+rVV10 overbound by a mean 12% (28% in the four with a halogen), where RPBE erred by 5%. RPBE has no dispersion term, so can put a state that dispersion binds, as it does a large adsorbed molecule, far too high. The methods' agreement is therefore also counted without it."], "members": [{"member": "1", "note": "Its own record lists a doubt. r²SCAN+rVV10 chose that product, and in RPBE the path's end is lower.", "r²SCAN+rVV10": 3.79, "rev-vdW-DF2": 3.71}, {"member": "2", "note": "Its own record lists a doubt.", "r²SCAN+rVV10": 4.41, "rev-vdW-DF2": 4.05, "RPBE": 2.65}, {"member": "3", "note": "Its own record lists a doubt.", "r²SCAN+rVV10": 2.79, "rev-vdW-DF2": 2.41, "RPBE": 0.8}, {"member": "4", "note": "Its own record lists a doubt.", "r²SCAN+rVV10": 3.97, "rev-vdW-DF2": 3.29, "RPBE": 1.6}, {"member": "5", "note": "Its own record lists a doubt. In its adsorbed product the adatom has lifted clear of the terrace, so that product isn't like one in which it stays.", "r²SCAN+rVV10": 2.69, "rev-vdW-DF2": 2.08, "RPBE": 0.74}]}, {"quantity": "the reaction energy, to the product in the gas, in eV", "methods_and_checks": ["Plane-wave PAW DFT on slabs in the DFT code, with no zero-point terms. A learned potential proposed the structures, r²SCAN+rVV10 converged them, and any other method is a single point on those. This sort of step hasn't been checked against measurements. In a related check of 14 measured bonds of H, O, Cl and I atoms to metals, r²SCAN+rVV10 overbound by a mean 12% (28% in the four with a halogen), where RPBE erred by 5%. RPBE has no dispersion term, so can put a state that dispersion binds, as it does a large adsorbed molecule, far too high. The methods' agreement is therefore also counted without it."], "members": [{"member": "1", "note": "Its own record lists a doubt.", "r²SCAN+rVV10": 4.34, "rev-vdW-DF2": 4.34, "RPBE": 3.13}, {"member": "2", "note": "Its own record lists a doubt. It counts from a form of the surface 0.19 eV below the prepared one.", "r²SCAN+rVV10": 3.83, "rev-vdW-DF2": 3.48}, {"member": "3", "note": "Its own record lists a doubt. It counts from a form of the surface 0.20 eV below the prepared one.", "r²SCAN+rVV10": 3.37, "rev-vdW-DF2": 3.01, "RPBE": 1.45}, {"member": "4", "note": "Its own record lists a doubt. It counts from a form of the surface 0.14 eV below the prepared one.", "r²SCAN+rVV10": 4.18, "rev-vdW-DF2": 3.52, "RPBE": 1.79}, {"member": "5", "note": "Its own record lists a doubt. It counts from a form of the surface 0.25 eV below the prepared one. In its adsorbed product the adatom has lifted clear of the terrace, so that product isn't like one in which it stays.", "r²SCAN+rVV10": 3.34, "rev-vdW-DF2": 2.61, "RPBE": 0.7}]}]}